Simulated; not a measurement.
{"series": "Wet etching by peracetic acid, as an oxidant, with 3 further water molecules: Ge–H, with OH or SiH₃ on the centre", "what_changes": "the number of SiH₃ groups on the centre", "about": "These values are gathered from the members' own records, and the series may have further members that aren't given here. A pair of members is compared in the methods that have both. The methods disagree on it if two put it in opposite orders, each by more than any stated margin, and it's otherwise too close to tell if one is within that margin. Signs are counted likewise. A percentage is null where the mean size is within the margin. Agreement between methods doesn't show that they're right.", "quantities": [{"quantity": "the free-energy barrier at 25 °C, in kJ/mol, as the largest rise from the separate reactants, their complex or an intermediate", "methods_and_checks": ["Each cluster is a free molecule, whose name gives the bond that breaks after a dash, or as atoms 1 and 2 of its SMILES, and one step's rate isn't a film's etch rate. The functionals' values are def2-TZVPD single points by PySCF 2.15.1, in SMD water unless another continuum is named, on B3LYP-D4's structures, which a learned potential proposed, and with B3LYP-D4's vibrations. Any CCSD(T) is Psi4 1.11's DLPNO, with MP2's correction to the basis limit and ωB97M-V's solvation. The separate reactants are the cluster alone, and the etchant with its waters, each at 1 mol/L but for water, which is pure. Every method's barrier is along the path whose top is the lowest found by ωB97M-V, though it may start from a minimum beside that path, and every method's highest free energy is on that same path, which needn't be the lowest by the other methods. These calculations missed their check against measurements. ωB97M-V's barriers are 13 kJ/mol (17%) off on average for molecules in water, and order 49 of 53 clearly different pairs rightly, but its differences are about as far off as the measured ones are large. Against films' etch rates it's 27 kJ/mol (30%) off for Si, Ge and their compounds, and 44 (54%) too low for metals' oxides. It orders only 24 of 35 clear pairs of films rightly, and wrongly makes nitride faster than silica in dilute HF, and Ge slower than Si in H₂O₂.", "In our oxidations by peroxides, ωB97M-V is on average 14 kJ/mol (about 12% of the barrier) above CCSD(T) at 100 highest saddles whose O–O is over 1.7 Å, by up to 49, but on average level with it at 292 shorter ones. So a barrier with a long O–O is probably too high, and its choice between two mechanisms with unlike O–O lengths is unreliable.", "The products' complex is the lowest oxidised form that was found, which may lie further steps beyond the last saddle."], "members": [{"member": "Ge(OH)₃–H", "note": "Oxidation in several steps. Its record lists a doubt.", "ωB97M-V": 135.3, "PBE0-D3(BJ)": 109.1, "LC-ωPBE-D3(BJ)": 155.6, "ωB97M-V in C-PCM": 137.6}, {"member": "Ge(SiH₃)₂(OH)–H", "note": "Oxidation in one step. Its record lists a doubt.", "ωB97M-V": 126.6, "PBE0-D3(BJ)": 94.9, "r²SCAN-D4": 60.5, "LC-ωPBE-D3(BJ)": 147.4, "ωB97M-V in C-PCM": 132.0}, {"member": "Ge(SiH₃)₃–H", "note": "Oxidation in one step. Its record lists a doubt.", "ωB97M-V": 127.0, "PBE0-D3(BJ)": 97.9, "r²SCAN-D4": 65.3, "LC-ωPBE-D3(BJ)": 145.0, "ωB97M-V in C-PCM": 138.6}]}, {"quantity": "the path's highest free energy above the separate reactants at 25 °C, in kJ/mol", "methods_and_checks": ["Each cluster is a free molecule, whose name gives the bond that breaks after a dash, or as atoms 1 and 2 of its SMILES, and one step's rate isn't a film's etch rate. The functionals' values are def2-TZVPD single points by PySCF 2.15.1, in SMD water unless another continuum is named, on B3LYP-D4's structures, which a learned potential proposed, and with B3LYP-D4's vibrations. Any CCSD(T) is Psi4 1.11's DLPNO, with MP2's correction to the basis limit and ωB97M-V's solvation. The separate reactants are the cluster alone, and the etchant with its waters, each at 1 mol/L but for water, which is pure. Every method's barrier is along the path whose top is the lowest found by ωB97M-V, though it may start from a minimum beside that path, and every method's highest free energy is on that same path, which needn't be the lowest by the other methods. These calculations missed their check against measurements. ωB97M-V's barriers are 13 kJ/mol (17%) off on average for molecules in water, and order 49 of 53 clearly different pairs rightly, but its differences are about as far off as the measured ones are large. Against films' etch rates it's 27 kJ/mol (30%) off for Si, Ge and their compounds, and 44 (54%) too low for metals' oxides. It orders only 24 of 35 clear pairs of films rightly, and wrongly makes nitride faster than silica in dilute HF, and Ge slower than Si in H₂O₂.", "In our oxidations by peroxides, ωB97M-V is on average 14 kJ/mol (about 12% of the barrier) above CCSD(T) at 100 highest saddles whose O–O is over 1.7 Å, by up to 49, but on average level with it at 292 shorter ones. So a barrier with a long O–O is probably too high, and its choice between two mechanisms with unlike O–O lengths is unreliable.", "The products' complex is the lowest oxidised form that was found, which may lie further steps beyond the last saddle."], "members": [{"member": "Ge(OH)₃–H", "ωB97M-V": 135.3, "PBE0-D3(BJ)": 109.1, "LC-ωPBE-D3(BJ)": 155.6, "ωB97M-V in C-PCM": 137.6}, {"member": "Ge(SiH₃)₂(OH)–H", "ωB97M-V": 126.6, "PBE0-D3(BJ)": 94.9, "r²SCAN-D4": 60.5, "LC-ωPBE-D3(BJ)": 147.4, "ωB97M-V in C-PCM": 132.0}, {"member": "Ge(SiH₃)₃–H", "ωB97M-V": 127.0, "PBE0-D3(BJ)": 97.9, "r²SCAN-D4": 65.3, "LC-ωPBE-D3(BJ)": 145.0, "ωB97M-V in C-PCM": 138.6}]}, {"quantity": "the free energy of the whole reaction with the neutral reagent, between separate molecules with no explicit water at 25 °C, in kJ/mol", "methods_and_checks": ["Each cluster is a free molecule, whose name gives the bond that breaks after a dash, or as atoms 1 and 2 of its SMILES, and one step's rate isn't a film's etch rate. The functionals' values are def2-TZVPD single points by PySCF 2.15.1, in SMD water unless another continuum is named, on B3LYP-D4's structures, which a learned potential proposed, and with B3LYP-D4's vibrations. Any CCSD(T) is Psi4 1.11's DLPNO, with MP2's correction to the basis limit and ωB97M-V's solvation. The separate reactants are the cluster alone, and the etchant with its waters, each at 1 mol/L but for water, which is pure.", "Against eight measured equilibria, ωB97M-V's net reactions are 28 kJ/mol (109%) too favourable for the four in which HF replaces a borate's OH, and 6 (47%) off on average for the rest."], "members": [{"member": "Ge(OH)₃–H", "ωB97M-V": -375.7, "PBE0-D3(BJ)": -369.6, "r²SCAN-D4": -365.6, "LC-ωPBE-D3(BJ)": -378.9, "CCSD(T)": -385.0, "ωB97M-V in C-PCM": -372.0}, {"member": "Ge(SiH₃)₂(OH)–H", "ωB97M-V": -376.1, "PBE0-D3(BJ)": -367.6, "r²SCAN-D4": -363.1, "LC-ωPBE-D3(BJ)": -377.2, "CCSD(T)": -383.3, "ωB97M-V in C-PCM": -369.6}, {"member": "Ge(SiH₃)₃–H", "ωB97M-V": -343.7, "PBE0-D3(BJ)": -336.9, "r²SCAN-D4": -330.9, "LC-ωPBE-D3(BJ)": -344.6, "CCSD(T)": -349.4, "ωB97M-V in C-PCM": -335.7}], "agreement": {"margin": 4.0, "all methods": {"on_each_member's_sign": {"agree": 3, "disagree": 0}, "on_each_pair's_order": {"agree": 2, "disagree": 0, "too_close_to_tell": 1}}, "PBE0-D3(BJ) against ωB97M-V": {"on_each_member's_sign": {"agree": 3, "disagree": 0}, "on_each_pair's_order": {"agree": 2, "disagree": 0, "too_close_to_tell": 1}, "mean_difference": 7.13, "mean_absolute_difference_as_percent_of_the_mean_size": 2.0, "mean_absolute_difference_in_changes_between_members_as_percent_of_their_mean_size": 7.4}, "r²SCAN-D4 against ωB97M-V": {"on_each_member's_sign": {"agree": 3, "disagree": 0}, "on_each_pair's_order": {"agree": 2, "disagree": 0, "too_close_to_tell": 1}, "mean_difference": 12.0, "mean_absolute_difference_as_percent_of_the_mean_size": 3.3, "mean_absolute_difference_in_changes_between_members_as_percent_of_their_mean_size": 9.0}, "LC-ωPBE-D3(BJ) against ωB97M-V": {"on_each_member's_sign": {"agree": 3, "disagree": 0}, "on_each_pair's_order": {"agree": 2, "disagree": 0, "too_close_to_tell": 1}, "mean_difference": -1.73, "mean_absolute_difference_as_percent_of_the_mean_size": 0.5, "mean_absolute_difference_in_changes_between_members_as_percent_of_their_mean_size": 7.1}, "CCSD(T) against ωB97M-V": {"on_each_member's_sign": {"agree": 3, "disagree": 0}, "on_each_pair's_order": {"agree": 2, "disagree": 0, "too_close_to_tell": 1}, "mean_difference": -7.4, "mean_absolute_difference_as_percent_of_the_mean_size": 2.0, "mean_absolute_difference_in_changes_between_members_as_percent_of_their_mean_size": 11.1}, "ωB97M-V in C-PCM against ωB97M-V": {"on_each_member's_sign": {"agree": 3, "disagree": 0}, "on_each_pair's_order": {"agree": 2, "disagree": 0, "too_close_to_tell": 1}, "mean_difference": 6.07, "mean_absolute_difference_as_percent_of_the_mean_size": 1.7, "mean_absolute_difference_in_changes_between_members_as_percent_of_their_mean_size": 13.3}}}]}